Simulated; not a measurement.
{"formula": "Y4BiS2", "space_group": "Cmcm", "property": "orbital make-up of the electronic states", "method": {"name": "r²SCAN+rVV10, with Löwdin's projections of the states", "program": "our DFT code", "known_error": "In our tests on 61 crystals, our DFT code and VASP agreed within 0.05 eV on a centre and 1 point on a share nine times in ten, but another choice of orbitals often changes a share by 10 to 60% of itself, and typically moves a centre by 0.1 eV, or by 0.3 for an early metal's d and 0.7 for a metal's p."}, "notes": ["Our DFT code projects the states on free atoms' orbitals, made orthogonal by Löwdin's method, and our own script averages over energy, so counts and shares are approximate.", "A shell's centre is the mean energy of the middle 80% of its filled states, over all its element's atoms, and its marks are the means around their 10% and 90% points. Its count includes its share of the bonds, so a formally empty shell has one too.", "Energies are from the Fermi level, and states are counted down to −17 eV. A shell may have gaps between its marks, so its centre is a mean and needn't be a level. Weight in a distant band can pull a mark far out, and the centre too.", "Densities of states are of both spins, and are converged to about 5%, except beside narrow peaks and in dips. Those at the Fermi level are averaged over about 0.1 eV, so beside a steep edge they take in its tail.", "The rest of the states lies in shells that aren't named, such as most elements' outer s, or in no orbital, as between the atoms. Most metals' empty p shells aren't projected on, so their neighbours' counts and shares take in part of that weight.", "The d shell of Y is wide enough to take in part of the neighbours' states, so its weight in the filled states and at the Fermi level can be too high.", "These states are calculated without spin–orbit coupling, which would split Bi 6p."], "values": {"filled_shells": {"Y 4d": {"electrons_per_atom": 2.2, "centre_eV": -2.64, "lower_mark_eV": null, "upper_mark_eV": -0.3}, "Bi 6s": {"electrons_per_atom": 1.6, "centre_eV": -11.48, "lower_mark_eV": -11.7, "upper_mark_eV": -10.9}, "Bi 6p": {"electrons_per_atom": 3.8, "centre_eV": -3.04, "lower_mark_eV": -4.1, "upper_mark_eV": -1.9}, "S 3p": {"electrons_per_atom": 4.6, "centre_eV": -5.39, "lower_mark_eV": -6.2, "upper_mark_eV": -4.6}}, "states_at_the_fermi_level_per_eV_per_atom": 0.31, "mean_states_per_eV_per_atom_in_ranges_from_the_fermi_level": {"−1.5 to 0 eV": 0.5, "−0.3 to 0 eV": 0.46, "0 to 0.3 eV": 0.38, "0 to 1.5 eV": 0.58}, "shares_at_the_fermi_level_percent": {"Y 4d": 86, "S 3p": 3, "Bi 6p": 2, "the rest": 9}, "states_at_the_fermi_level_per_eV_per_atom_of_its_element": {"Y 4d": 0.47, "Bi 6s": 0.003, "Bi 6p": 0.04, "S 3p": 0.035}}, "structure": {"cell": {"a": 4.073, "b": 12.892, "c": 13.323}, "sites": [["Y", "4a", 0, 0, 0], ["Y", "4c", 0, 0.4305, 0.25], ["Y", "8f", 0, 0.263, 0.6136], ["Bi", "4c", 0, 0.1108, 0.25], ["S", "8f", 0, 0.3682, 0.059]], "relaxed_in": "r²SCAN+rVV10", "starting_structure": "a calculated one from the Alexandria database"}, "ground_state": {"method": "r²SCAN+rVV10", "program": "our DFT code", "energy_above_hull_meV_per_atom": 4, "magnetic_order": "none"}, "notes_on_the_results": {"notes": ["Part of Y 4d lies far down, among the s bands, which pull its lower mark down to −8.8 eV, so that isn't given as a value.", "Within 1.5 eV of the Fermi level the density of states, per eV and atom and averaged over about 0.1 eV, is highest (0.82) at +1.35 eV. Within 1.5 eV of the Fermi level it is lowest (0.11) at the lower end of that range."]}, "run_times": {"this_property": ["Our DFT code, r²SCAN+rVV10 single point with density of states (14 atoms, 243 k-points, 1,445-point k-mesh for the density of states): 58 s on 16 vCPUs (AMD EPYC)."]}}